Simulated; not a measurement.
{"formula": "Zr8C2O", "space_group": "C2/m", "property": "relaxed structure and formation energy", "method": {"name": "r²SCAN", "program": "dft", "known_error": "On alloys and other crystals with few anions or none in our tests, it missed measured formation enthalpies by 0.05 eV per atom and volumes by 1.5% on average. Its competing phases and elements may have used one too. Put on one zero, their energies agreed within 0.13 meV per atom in nine of ten, but about one magnetic run in fifty ended in another state."}, "notes": ["A learned potential took the relaxation's first steps, and DFT finished it. No distortion of lower symmetry was looked for, except any that an order of spins or orbitals brings, so the crystal may be unstable against one.", "The hull is built from a list of measured and predicted phases of these elements, in the same method. Most of those were relaxed by a learned potential and then loosely by DFT, which in a few left the potential's cell as it was.", "In our tests the cohesive energies of 22 transition metals missed by 0.4 eV per atom on average, and a compound carries its elements' errors in proportion.", "The states at the Fermi level are averaged over about 0.1 eV.", "A label such as Zr1 counts that element's sites, in the structure's order.", "The formation energy is relative to ω-Zr (lower in r²SCAN than its usual form), graphite and O₂ molecules.", "Our list of phases has no other structure of this formula, so none was compared."], "values": {"formation_energy_eV_per_atom": -0.896, "energy_above_hull_meV_per_atom": 62, "cohesive_energy_eV_per_atom": 6.68, "band_gap_eV": 0.0, "states_at_fermi_level_per_eV_per_atom": 0.48, "unenhanced_sommerfeld_coefficient_mJ_per_K2_per_mol_of_atoms": 1.12, "density_g_per_cm3": 6.4, "volume_Å3_per_atom": 18.15, "magnetic_order": "none", "dimensions_of_bonding": 3, "is_polar": false, "nearest_neighbours_Å": {"Zr–C": 2.21, "Zr–O": 2.25}, "neighbours": {"Zr1": "1 C at 2.21 Å, 1 O at 2.25 Å (C–Zr–O 144°) and 10 Zr at 3.04 to 3.35 Å", "Zr2": "3 C (1 at 2.32, 1 at 2.46 and 1 at 2.48 Å) and 12 Zr at 3.15 to 3.42 Å", "Zr3": "1 C at 2.24 Å, 1 O at 2.29 Å (C–Zr–O 139°) and 11 Zr at 3.04 to 3.42 Å", "C": "6 Zr at 2.21 to 2.48 Å [CZr₆ octahedron, uneven bonds]", "O": "6 Zr (2 at 2.25 and 4 at 2.29 Å) [OZr₆ octahedron, angles 85 to 95°]"}, "lowest_mixture_of_other_formulas": [{"formula": "Zr2C", "space_group": "Fd-3m", "share_of_atoms": 0.545, "formation_energy_eV_per_atom": -0.741, "structure_is_by_analogy": true}, {"formula": "Zr3O", "space_group": "R-3c", "share_of_atoms": 0.242, "formation_energy_eV_per_atom": -1.52, "structure_is_from": "the Materials Project"}, {"formula": "Zr6O", "space_group": "P-31c", "share_of_atoms": 0.212, "formation_energy_eV_per_atom": -0.875, "structure_is_by_analogy": true}], "energy_above_that_mixture_meV_per_atom": 62}, "structure": {"cell": {"a": 10.444, "b": 7.742, "c": 4.939, "beta": 90.83}, "sites": [["Zr", "4i", 0.1753, 0, 0.7391], ["Zr", "4i", 0.3918, 0, 0.2471], ["Zr", "8j", 0.1038, 0.2113, 0.2408], ["C", "4i", 0.3864, 0, 0.7444], ["O", "2a", 0, 0, 0]], "relaxed_in": "r²SCAN", "before_relaxation": {"source": "a calculated one from the Alexandria database", "space_group": "C2/m", "cell": {"a": 10.459, "b": 7.793, "c": 4.937, "beta": 90.98}, "sites": [["Zr", "4i", 0.1748, 0, 0.7382], ["Zr", "4i", 0.3913, 0, 0.2469], ["Zr", "8j", 0.1051, 0.212, 0.2425], ["C", "4i", 0.387, 0, 0.7427], ["O", "2a", 0, 0, 0]]}}, "notes_on_the_results": {"notes": ["No lower state came from starting with parallel spins."]}, "run_times": {"relaxation_and_ground_state": ["The learned potential PET-MAD, first guess at the structure, which DFT may not use (11 atoms): 12 s on 4 vCPUs (AMD EPYC).", "r²SCAN single point, 2 runs (11 atoms): 9 s (50 k-points, spin-polarised) and 14 s (192 k-points, light settings) on 4 vCPUs (AMD EPYC).", "r²SCAN single point, 3 runs (11 atoms): from 10 s (192 k-points, spin-polarised, light settings) to 13 s (480 k-points) on 16 vCPUs (AMD EPYC), summing to 35 s.", "r²SCAN relaxation (11 atoms, 192 k-points, 6 steps): 15 s on 16 vCPUs (AMD EPYC).", "r²SCAN single point with band energies (11 atoms, 240 k-points, bands at 326 k-points): 20 s on 16 vCPUs (AMD EPYC).", "Together these used 21 vCPU-minutes."]}}